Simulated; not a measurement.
{"material": "amorphous Nb₀.₉Hf₀.₁O₂.₄₅ on GaN", "family": "amorphous insulators on GaN and silicon carbide", "design": {"channel": "GaN", "host": "Nb", "guest": "Hf", "share": 0.1, "nitrogen": 0}, "what": "one periodic stack of amorphous Nb₀.₉Hf₀.₁O₂.₄₅ and GaN(0001), with two interfaces", "formula": "Ga120Hf3Nb28H18N120O85", "method": "Quenched from the melt with the learned potential PET-MAD, and partly relaxed in r²SCAN with the channel's inner planes held. The barriers use this stack's line-up, HSE06 edges for the channel, and dielectric-dependent PBE0 edges for the vibrating glass. The channel is two mirrored halves, whose backs are capped with hydrogen and face each other across a gap.", "check_against_measurements": {"summary": "Barriers for holes were compared with 18 photoemission values from three groups, mostly of simple oxides on GaN. A change of insulator within one group's values was 0.63 eV off, against 1.03 eV for predicting no change, but among the metal oxides alone it was hardly better than predicting no change. Barriers for electrons failed the same check (1.6 eV off, no better than no change), and oxynitrides, the interface's own dipole and the other properties are unchecked.", "properties": {"barrier for holes": {"bar": "missed, with an error in a change of 0.63 eV, where 0.5 was allowed and predicting no change gives 1.03", "least_change_taken_as_resolved": "0.65 eV"}}, "failed": {"barrier for electrons": "an error in a change of 1.63 eV, against a bar of 0.50 and 1.60 for predicting no change"}}, "known_limit": "Against 12 measured cases on GaN and SiC, ten of this method's conduction edges were within about 0.8 eV, as often high as low. MgO's was about 3 eV too low, and that of an oxide of Al and Ti 1.5 eV too high. So a change in the barrier for electrons between insulators was no better than predicting none.", "caveats": ["By our own rule, a cell is partly crystallised if its cations' strongest Bragg peak is over half a perfect crystal's. Glassy ones have 0.15 to 0.4 of it, and some lie between.", "The hybrid's gaps of these glasses can miss those of real films by about 2 eV either way. Silica's is 9.9 eV against a measured 8.9 (Afanas'ev and Stesmans, 2000), and MgO's barriers on GaN are 2.3 eV for holes and 0.1 for electrons, against a measured 1.2 and 2.8 (Supardan and colleagues, 2019)."], "quench_ps": 13.8, "partly_crystallised": false, "strongest_bragg_peak_of_the_cations": 0.26, "barriers_ev": {"electrons": 0.938, "holes": 1.26}, "r2scan_gap_at_one_k_point_ev": 2.275, "largest_force_left_ev_angstrom": 0.415, "structure_from_learned_potential": {"lattice_angstrom": [[9.567, 5.524, 0.0], [-9.567, 5.524, 0.0], [0.0, 0.0, 52.174]], "sites_fractional": [["Ga", 0.9997, 0.497, 0.5375], ["Ga", 0.1664, 0.8285, 0.54], ["Ga", 0.9975, 0.0051, 0.5361], ["Ga", 0.1707, 0.3353, 0.5393], ["Ga", 0.3343, 0.6668, 0.537], ["Ga", 0.3301, 0.1649, 0.5385], ["Ga", 0.5012, 0.5018, 0.5366], ["Ga", 0.6672, 0.8323, 0.5361], ["Ga", 0.5005, 0.0021, 0.5358], ["Ga", 0.6658, 0.3366, 0.5354], ["Ga", 0.8385, 0.6698, 0.5368], ["Ga", 0.8284, 0.1665, 0.5403], ["N", 0.1654, 0.6641, 0.5256], ["N", 0.3294, 0.9973, 0.5263], ["N", 0.1678, 0.1701, 0.5252], ["N", 0.3328, 0.5001, 0.525], ["N", 0.5004, 0.8335, 0.5251], ["N", 0.4958, 0.3314, 0.5256], ["N", 0.6704, 0.6666, 0.5249], ["N", 0.8296, 0.0034, 0.5252], ["N", 0.6675, 0.17, 0.5248], ["N", 0.8362, 0.5025, 0.5246], ["N", 0.0058, 0.8399, 0.5259], ["N", 0.9998, 0.3283, 0.5269], ["Ga", 0.1663, 0.6665, 0.4882], ["Ga", 0.3318, 0.9993, 0.4885], ["Ga", 0.1674, 0.168, 0.4881], ["Ga", 0.3324, 0.4995, 0.4879], ["Ga", 0.4998, 0.8329, 0.4877], ["Ga", 0.4987, 0.3326, 0.4879], ["Ga", 0.6674, 0.6665, 0.4877], ["Ga", 0.8329, 0.0014, 0.488], ["Ga", 0.6678, 0.1671, 0.4878], ["Ga", 0.8343, 0.5007, 0.4876], ["Ga", 0.0017, 0.8346, 0.4883], ["Ga", 0.0, 0.3318, 0.4889], ["N", 0.0, 0.5, 0.4757], ["N", 0.1667, 0.8333, 0.4757], ["N", 0.0, 0.0, 0.4757], ["N", 0.1667, 0.3333, 0.4757], ["N", 0.3333, 0.6667, 0.4757], ["N", 0.3333, 0.1667, 0.4757], ["N", 0.5, 0.5, 0.4757], ["N", 0.6667, 0.8333, 0.4757], ["N", 0.5, 0.0, 0.4757], ["N", 0.6667, 0.3333, 0.4757], ["N", 0.8333, 0.6667, 0.4757], ["N", 0.8333, 0.1667, 0.4757], ["Ga", 0.0, 0.5, 0.4382], ["Ga", 0.1667, 0.8333, 0.4382], ["Ga", 0.0, 0.0, 0.4382], ["Ga", 0.1667, 0.3333, 0.4382], ["Ga", 0.3333, 0.6667, 0.4382], ["Ga", 0.3333, 0.1667, 0.4382], ["Ga", 0.5, 0.5, 0.4382], ["Ga", 0.6667, 0.8333, 0.4382], ["Ga", 0.5, 0.0, 0.4382], ["Ga", 0.6667, 0.3333, 0.4382], ["Ga", 0.8333, 0.6667, 0.4382], ["Ga", 0.8333, 0.1667, 0.4382], ["N", 0.1667, 0.6667, 0.4259], ["N", 0.3333, 1.0, 0.4259], ["N", 0.1667, 0.1667, 0.4259], ["N", 0.3333, 0.5, 0.4259], ["N", 0.5, 0.8333, 0.4259], ["N", 0.5, 0.3333, 0.4259], ["N", 0.6667, 0.6667, 0.4259], ["N", 0.8333, 1.0, 0.4259], ["N", 0.6667, 0.1667, 0.4259], ["N", 0.8333, 0.5, 0.4259], ["N", 0.0, 0.8333, 0.4259], ["N", 1.0, 0.3333, 0.4259], ["Ga", 0.1667, 0.6667, 0.3884], ["Ga", 0.3333, 1.0, 0.3884], ["Ga", 0.1667, 0.1667, 0.3884], ["Ga", 0.3333, 0.5, 0.3884], ["Ga", 0.5, 0.8333, 0.3884], ["Ga", 0.5, 0.3333, 0.3884], ["Ga", 0.6667, 0.6667, 0.3884], ["Ga", 0.8333, 1.0, 0.3884], ["Ga", 0.6667, 0.1667, 0.3884], ["Ga", 0.8333, 0.5, 0.3884], ["Ga", 0.0, 0.8333, 0.3884], ["Ga", 1.0, 0.3333, 0.3884], ["N", 0.0, 0.5, 0.3762], ["N", 0.1667, 0.8333, 0.3762], ["N", 0.0, 0.0, 0.3762], ["N", 0.1667, 0.3333, 0.3762], ["N", 0.3333, 0.6667, 0.3762], ["N", 0.3333, 0.1667, 0.3762], ["N", 0.5, 0.5, 0.3762], ["N", 0.6667, 0.8333, 0.3762], ["N", 0.5, 0.0, 0.3762], ["N", 0.6667, 0.3333, 0.3762], ["N", 0.8333, 0.6667, 0.3762], ["N", 0.8333, 0.1667, 0.3762], ["Ga", 0.0, 0.5, 0.3387], ["Ga", 0.1667, 0.8333, 0.3387], ["Ga", 0.0, 0.0, 0.3387], ["Ga", 0.1667, 0.3333, 0.3387], ["Ga", 0.3333, 0.6667, 0.3387], ["Ga", 0.3333, 0.1667, 0.3387], ["Ga", 0.5, 0.5, 0.3387], ["Ga", 0.6667, 0.8333, 0.3387], ["Ga", 0.5, 0.0, 0.3387], ["Ga", 0.6667, 0.3333, 0.3387], ["Ga", 0.8333, 0.6667, 0.3387], ["Ga", 0.8333, 0.1667, 0.3387], ["N", 0.1667, 0.6667, 0.3264], ["N", 0.3333, 1.0, 0.3264], ["N", 0.1667, 0.1667, 0.3264], ["N", 0.3333, 0.5, 0.3264], ["N", 0.5, 0.8333, 0.3264], ["N", 0.5, 0.3333, 0.3264], ["N", 0.6667, 0.6667, 0.3264], ["N", 0.8333, 1.0, 0.3264], ["N", 0.6667, 0.1667, 0.3264], ["N", 0.8333, 0.5, 0.3264], ["N", 0.0, 0.8333, 0.3264], ["N", 1.0, 0.3333, 0.3264], ["H", 0.3333, 1.0, 0.3068], ["H", 0.1667, 0.1667, 0.3068], ["H", 0.3333, 0.5, 0.3068], ["H", 0.5, 0.8333, 0.3068], ["H", 0.6667, 0.6667, 0.3068], ["H", 0.6667, 0.1667, 0.3068], ["H", 0.8333, 0.5, 0.3068], ["H", 0.0, 0.8333, 0.3068], ["H", 1.0, 0.3333, 0.3068], ["Ga", 0.9966, 0.4951, 0.001], ["Ga", 0.1683, 0.8345, 0.9991], ["Ga", 0.01, 0.0027, 0.9998], ["Ga", 0.1635, 0.3307, 0.9996], ["Ga", 0.3325, 0.665, 0.0011], ["Ga", 0.337, 0.1748, 0.9997], ["Ga", 0.504, 0.5021, 0.0013], ["Ga", 0.6668, 0.8333, 0.001], ["Ga", 0.5025, 0.9992, 0.9995], ["Ga", 0.6674, 0.3349, 0.9997], ["Ga", 0.8374, 0.6742, 0.9999], ["Ga", 0.8386, 0.1654, 0.0006], ["N", 0.1633, 0.665, 0.012], ["N", 0.3363, 0.0037, 0.0108], ["N", 0.1703, 0.17, 0.0131], ["N", 0.3329, 0.4978, 0.0117], ["N", 0.5002, 0.8334, 0.0129], ["N", 0.5039, 0.3355, 0.0134], ["N", 0.6706, 0.6706, 0.0128], ["N", 0.8386, 0.9983, 0.012], ["N", 0.6695, 0.1667, 0.011], ["N", 0.8325, 0.5037, 0.0116], ["N", 0.0058, 0.8355, 0.0129], ["N", 0.0003, 0.3317, 0.0136], ["Ga", 0.1658, 0.6667, 0.0496], ["Ga", 0.3335, 0.0008, 0.049], ["Ga", 0.1672, 0.1672, 0.0498], ["Ga", 0.3328, 0.499, 0.0495], ["Ga", 0.5002, 0.8336, 0.05], ["Ga", 0.5003, 0.3332, 0.0501], ["Ga", 0.6677, 0.6674, 0.05], ["Ga", 0.8348, 0.9998, 0.0496], ["Ga", 0.667, 0.1668, 0.0492], ["Ga", 0.8329, 0.5007, 0.0494], ["Ga", 0.0011, 0.8339, 0.0498], ["Ga", 0.0005, 0.3329, 0.0502], ["N", 0.0, 0.5, 0.062], ["N", 0.1667, 0.8333, 0.062], ["N", 0.0, 0.0, 0.062], ["N", 0.1667, 0.3333, 0.062], ["N", 0.3333, 0.6667, 0.062], ["N", 0.3333, 0.1667, 0.062], ["N", 0.5, 0.5, 0.062], ["N", 0.6667, 0.8333, 0.062], ["N", 0.5, 0.0, 0.062], ["N", 0.6667, 0.3333, 0.062], ["N", 0.8333, 0.6667, 0.062], ["N", 0.8333, 0.1667, 0.062], ["Ga", 0.0, 0.5, 0.0996], ["Ga", 0.1667, 0.8333, 0.0996], ["Ga", 0.0, 0.0, 0.0996], ["Ga", 0.1667, 0.3333, 0.0996], ["Ga", 0.3333, 0.6667, 0.0996], ["Ga", 0.3333, 0.1667, 0.0996], ["Ga", 0.5, 0.5, 0.0996], ["Ga", 0.6667, 0.8333, 0.0996], ["Ga", 0.5, 0.0, 0.0996], ["Ga", 0.6667, 0.3333, 0.0996], ["Ga", 0.8333, 0.6667, 0.0996], ["Ga", 0.8333, 0.1667, 0.0996], ["N", 0.1667, 0.6667, 0.1118], ["N", 0.3333, 1.0, 0.1118], ["N", 0.1667, 0.1667, 0.1118], ["N", 0.3333, 0.5, 0.1118], ["N", 0.5, 0.8333, 0.1118], ["N", 0.5, 0.3333, 0.1118], ["N", 0.6667, 0.6667, 0.1118], ["N", 0.8333, 1.0, 0.1118], ["N", 0.6667, 0.1667, 0.1118], ["N", 0.8333, 0.5, 0.1118], ["N", 0.0, 0.8333, 0.1118], ["N", 1.0, 0.3333, 0.1118], ["Ga", 0.1667, 0.6667, 0.1493], ["Ga", 0.3333, 1.0, 0.1493], ["Ga", 0.1667, 0.1667, 0.1493], ["Ga", 0.3333, 0.5, 0.1493], ["Ga", 0.5, 0.8333, 0.1493], ["Ga", 0.5, 0.3333, 0.1493], ["Ga", 0.6667, 0.6667, 0.1493], ["Ga", 0.8333, 1.0, 0.1493], ["Ga", 0.6667, 0.1667, 0.1493], ["Ga", 0.8333, 0.5, 0.1493], ["Ga", 0.0, 0.8333, 0.1493], ["Ga", 1.0, 0.3333, 0.1493], ["N", 0.0, 0.5, 0.1616], ["N", 0.1667, 0.8333, 0.1616], ["N", 0.0, 0.0, 0.1616], ["N", 0.1667, 0.3333, 0.1616], ["N", 0.3333, 0.6667, 0.1616], ["N", 0.3333, 0.1667, 0.1616], ["N", 0.5, 0.5, 0.1616], ["N", 0.6667, 0.8333, 0.1616], ["N", 0.5, 0.0, 0.1616], ["N", 0.6667, 0.3333, 0.1616], ["N", 0.8333, 0.6667, 0.1616], ["N", 0.8333, 0.1667, 0.1616], ["Ga", 0.0, 0.5, 0.1991], ["Ga", 0.1667, 0.8333, 0.1991], ["Ga", 0.0, 0.0, 0.1991], ["Ga", 0.1667, 0.3333, 0.1991], ["Ga", 0.3333, 0.6667, 0.1991], ["Ga", 0.3333, 0.1667, 0.1991], ["Ga", 0.5, 0.5, 0.1991], ["Ga", 0.6667, 0.8333, 0.1991], ["Ga", 0.5, 0.0, 0.1991], ["Ga", 0.6667, 0.3333, 0.1991], ["Ga", 0.8333, 0.6667, 0.1991], ["Ga", 0.8333, 0.1667, 0.1991], ["N", 0.1667, 0.6667, 0.2114], ["N", 0.3333, 1.0, 0.2114], ["N", 0.1667, 0.1667, 0.2114], ["N", 0.3333, 0.5, 0.2114], ["N", 0.5, 0.8333, 0.2114], ["N", 0.5, 0.3333, 0.2114], ["N", 0.6667, 0.6667, 0.2114], ["N", 0.8333, 1.0, 0.2114], ["N", 0.6667, 0.1667, 0.2114], ["N", 0.8333, 0.5, 0.2114], ["N", 0.0, 0.8333, 0.2114], ["N", 1.0, 0.3333, 0.2114], ["H", 0.3333, 1.0, 0.2309], ["H", 0.1667, 0.1667, 0.2309], ["H", 0.3333, 0.5, 0.2309], ["H", 0.5, 0.8333, 0.2309], ["H", 0.6667, 0.6667, 0.2309], ["H", 0.6667, 0.1667, 0.2309], ["H", 0.8333, 0.5, 0.2309], ["H", 0.0, 0.8333, 0.2309], ["H", 1.0, 0.3333, 0.2309], ["O", 0.1654, 0.0079, 0.9236], ["O", 0.9466, 0.0442, 0.8799], ["O", 0.6777, 0.3702, 0.5705], ["Nb", 0.1382, 0.1151, 0.5929], ["Hf", 0.9401, 0.3167, 0.8367], ["Nb", 0.2908, 0.5274, 0.9181], ["O", 0.8422, 0.1396, 0.9648], ["O", 0.9983, 0.8243, 0.8419], ["Nb", 0.1146, 0.1354, 0.748], ["O", 0.9013, 0.9802, 0.8244], ["O", 0.0961, 0.2514, 0.8439], ["O", 0.2288, 0.1914, 0.8913], ["Nb", 0.8121, 0.8727, 0.8892], ["Nb", 0.8225, 0.7858, 0.8248], ["O", 0.6697, 0.8866, 0.9068], ["O", 0.5331, 0.6674, 0.6142], ["O", 0.7187, 0.9681, 0.6171], ["Nb", 0.6513, 0.5166, 0.7388], ["O", 0.1759, 0.7765, 0.8236], ["O", 0.7508, 0.7831, 0.7919], ["O", 0.5779, 0.2837, 0.8203], ["O", 0.6869, 0.5101, 0.9211], ["O", 0.958, 0.2362, 0.8042], ["O", 0.9871, 0.0084, 0.7782], ["Nb", 0.1097, 0.249, 0.8807], ["O", 0.355, 0.4102, 0.9313], ["O", 0.3192, 0.6756, 0.9666], ["Nb", 0.0079, 0.8395, 0.9404], ["Nb", 0.6217, 0.0489, 0.599], ["Nb", 0.0061, 0.6298, 0.8361], ["O", 0.9713, 0.4588, 0.5723], ["O", 0.2075, 0.3487, 0.5755], ["O", 0.6734, 0.2155, 0.6153], ["O", 0.4431, 0.2327, 0.9197], ["O", 0.9424, 0.4192, 0.9684], ["O", 0.6618, 0.85, 0.9655], ["Nb", 0.7553, 0.2432, 0.8896], ["Nb", 0.3605, 0.5019, 0.5944], ["Nb", 0.9814, 0.7356, 0.6016], ["O", 0.1085, 0.1794, 0.6255], ["O", 0.8824, 0.6968, 0.5711], ["O", 0.3521, 0.2356, 0.9661], ["Nb", 0.7491, 0.9772, 0.94], ["O", 0.2578, 0.5718, 0.616], ["Hf", 0.1917, 0.1913, 0.9418], ["O", 0.2613, 0.1396, 0.7298], ["O", 0.8865, 0.6542, 0.8082], ["O", 0.1246, 0.7232, 0.6216], ["O", 0.9538, 0.617, 0.8717], ["O", 0.0865, 0.5169, 0.8407], ["O", 0.6889, 0.8345, 0.571], ["O", 0.3892, 0.7214, 0.9195], ["O", 0.3848, 0.1553, 0.8614], ["O", 0.7152, 0.7071, 0.7385], ["O", 0.4978, 0.5241, 0.5712], ["O", 0.189, 0.2394, 0.7801], ["O", 0.7726, 0.4917, 0.7234], ["Nb", 0.2142, 0.9495, 0.8406], ["O", 0.5479, 0.5244, 0.9672], ["O", 0.1868, 0.0792, 0.8228], ["O", 0.8425, 0.7669, 0.6187], ["O", 0.5086, 0.0132, 0.5706], ["O", 0.4906, 0.9686, 0.9634], ["O", 0.0721, 0.0132, 0.9663], ["O", 0.6459, 0.4559, 0.7739], ["Nb", 0.8636, 0.5641, 0.9041], ["O", 0.7017, 0.9566, 0.7569], ["O", 0.182, 0.8351, 0.9624], ["Nb", 0.8083, 0.376, 0.5921], ["O", 0.6381, 0.3298, 0.9645], ["O", 0.4371, 0.8896, 0.6136], ["O", 0.554, 0.1133, 0.8851], ["O", 0.0581, 0.24, 0.9193], ["Nb", 0.2732, 0.7364, 0.6017], ["O", 0.8815, 0.7637, 0.906], ["O", 0.6481, 0.5716, 0.8271], ["O", 0.8945, 0.9512, 0.9318], ["O", 0.1274, 0.494, 0.9319], ["O", 0.9917, 0.0546, 0.5704], ["Nb", 0.3399, 0.0787, 0.8983], ["O", 0.4135, 0.9859, 0.8312], ["O", 0.0964, 0.9416, 0.6048], ["O", 0.1612, 0.7821, 0.575], ["O", 0.8771, 0.4026, 0.9171], ["O", 0.2606, 0.4042, 0.6804], ["O", 0.7769, 0.1554, 0.9216], ["O", 0.2963, 0.1535, 0.5737], ["O", 0.3019, 0.2014, 0.6759], ["Nb", 0.5427, 0.3926, 0.9446], ["O", 0.3806, 0.394, 0.6206], ["O", 0.8809, 0.7334, 0.9657], ["O", 0.9402, 0.2895, 0.8768], ["O", 0.7354, 0.7794, 0.8589], ["O", 0.7861, 0.1726, 0.5757], ["Nb", 0.8036, 0.8823, 0.7584], ["O", 0.1173, 0.2949, 0.9652], ["Nb", 0.5375, 0.1489, 0.8461], ["Nb", 0.7033, 0.8008, 0.6049], ["Nb", 0.7016, 0.47, 0.8085], ["O", 0.7307, 0.3902, 0.881], ["O", 0.8604, 0.5307, 0.6124], ["Nb", 0.0599, 0.1413, 0.8076], ["O", 0.2013, 0.9207, 0.8754], ["O", 0.3372, 0.6603, 0.5724], ["O", 0.0161, 0.6776, 0.9267], ["O", 0.731, 0.1852, 0.8501], ["O", 0.2392, 0.4519, 0.8852], ["O", 0.4792, 0.4268, 0.7187], ["O", 0.3529, 0.9388, 0.9167], ["Hf", 0.257, 0.3, 0.6495], ["Nb", 0.3018, 0.3028, 0.7058], ["O", 0.1497, 0.2884, 0.7265], ["Nb", 0.341, 0.8273, 0.946], ["Nb", 0.9569, 0.3175, 0.942], ["O", 0.851, 0.4349, 0.823], ["O", 0.9515, 0.9928, 0.7324]]}, "structure_after_r2scan": {"lattice_angstrom": [[9.567, 5.524, 0.0], [-9.567, 5.524, 0.0], [0.0, 0.0, 52.174]], "sites_fractional": [["Ga", 0.9996, 0.4939, 0.5379], ["Ga", 0.1647, 0.8238, 0.5411], ["Ga", 0.9996, 0.0036, 0.5364], ["Ga", 0.1714, 0.3335, 0.5384], ["Ga", 0.3337, 0.664, 0.5372], ["Ga", 0.3296, 0.1629, 0.539], ["Ga", 0.5027, 0.5005, 0.5354], ["Ga", 0.6657, 0.8334, 0.5364], ["Ga", 0.5009, 0.0006, 0.5368], ["Ga", 0.6673, 0.3346, 0.5362], ["Ga", 0.8354, 0.6726, 0.5395], ["Ga", 0.8327, 0.1647, 0.538], ["N", 0.1654, 0.6619, 0.526], ["N", 0.3288, 0.9945, 0.5271], ["N", 0.1683, 0.1678, 0.525], ["N", 0.3342, 0.4993, 0.5247], ["N", 0.4979, 0.8315, 0.525], ["N", 0.4973, 0.3289, 0.5257], ["N", 0.6713, 0.6691, 0.525], ["N", 0.8322, 0.0001, 0.5247], ["N", 0.6683, 0.1685, 0.5248], ["N", 0.8363, 0.5057, 0.5263], ["N", 0.0043, 0.8358, 0.527], ["N", 0.0022, 0.3285, 0.5258], ["Ga", 0.1665, 0.6664, 0.4884], ["Ga", 0.3318, 0.9988, 0.4889], ["Ga", 0.1673, 0.1675, 0.488], ["Ga", 0.3326, 0.4997, 0.4877], ["Ga", 0.4996, 0.8328, 0.4878], ["Ga", 0.499, 0.3319, 0.488], ["Ga", 0.6684, 0.6677, 0.4878], ["Ga", 0.8332, 0.0005, 0.4877], ["Ga", 0.6672, 0.1668, 0.4877], ["Ga", 0.8343, 0.5017, 0.4884], ["Ga", 0.0012, 0.8333, 0.4888], ["Ga", 0.0006, 0.3323, 0.4883], ["N", 0.0, 0.5, 0.4757], ["N", 0.1667, 0.8333, 0.4757], ["N", 0.0, 0.0, 0.4757], ["N", 0.1667, 0.3333, 0.4757], ["N", 0.3333, 0.6667, 0.4757], ["N", 0.3333, 0.1667, 0.4757], ["N", 0.5, 0.5, 0.4757], ["N", 0.6667, 0.8333, 0.4757], ["N", 0.5, 0.0, 0.4757], ["N", 0.6667, 0.3333, 0.4757], ["N", 0.8333, 0.6667, 0.4757], ["N", 0.8333, 0.1667, 0.4757], ["Ga", 0.0, 0.5, 0.4382], ["Ga", 0.1667, 0.8333, 0.4382], ["Ga", 0.0, 0.0, 0.4382], ["Ga", 0.1667, 0.3333, 0.4382], ["Ga", 0.3333, 0.6667, 0.4382], ["Ga", 0.3333, 0.1667, 0.4382], ["Ga", 0.5, 0.5, 0.4382], ["Ga", 0.6667, 0.8333, 0.4382], ["Ga", 0.5, 0.0, 0.4382], ["Ga", 0.6667, 0.3333, 0.4382], ["Ga", 0.8333, 0.6667, 0.4382], ["Ga", 0.8333, 0.1667, 0.4382], ["N", 0.1667, 0.6667, 0.4259], ["N", 0.3333, 1.0, 0.4259], ["N", 0.1667, 0.1667, 0.4259], ["N", 0.3333, 0.5, 0.4259], ["N", 0.5, 0.8333, 0.4259], ["N", 0.5, 0.3333, 0.4259], ["N", 0.6667, 0.6667, 0.4259], ["N", 0.8333, 1.0, 0.4259], ["N", 0.6667, 0.1667, 0.4259], ["N", 0.8333, 0.5, 0.4259], ["N", 0.0, 0.8333, 0.4259], ["N", 1.0, 0.3333, 0.4259], ["Ga", 0.1667, 0.6667, 0.3884], ["Ga", 0.3333, 1.0, 0.3884], ["Ga", 0.1667, 0.1667, 0.3884], ["Ga", 0.3333, 0.5, 0.3884], ["Ga", 0.5, 0.8333, 0.3884], ["Ga", 0.5, 0.3333, 0.3884], ["Ga", 0.6667, 0.6667, 0.3884], ["Ga", 0.8333, 1.0, 0.3884], ["Ga", 0.6667, 0.1667, 0.3884], ["Ga", 0.8333, 0.5, 0.3884], ["Ga", 0.0, 0.8333, 0.3884], ["Ga", 1.0, 0.3333, 0.3884], ["N", 0.0, 0.5, 0.3762], ["N", 0.1667, 0.8333, 0.3762], ["N", 0.0, 0.0, 0.3762], ["N", 0.1667, 0.3333, 0.3762], ["N", 0.3333, 0.6667, 0.3762], ["N", 0.3333, 0.1667, 0.3762], ["N", 0.5, 0.5, 0.3762], ["N", 0.6667, 0.8333, 0.3762], ["N", 0.5, 0.0, 0.3762], ["N", 0.6667, 0.3333, 0.3762], ["N", 0.8333, 0.6667, 0.3762], ["N", 0.8333, 0.1667, 0.3762], ["Ga", 0.0, 0.5, 0.3387], ["Ga", 0.1667, 0.8333, 0.3387], ["Ga", 0.0, 0.0, 0.3387], ["Ga", 0.1667, 0.3333, 0.3387], ["Ga", 0.3333, 0.6667, 0.3387], ["Ga", 0.3333, 0.1667, 0.3387], ["Ga", 0.5, 0.5, 0.3387], ["Ga", 0.6667, 0.8333, 0.3387], ["Ga", 0.5, 0.0, 0.3387], ["Ga", 0.6667, 0.3333, 0.3387], ["Ga", 0.8333, 0.6667, 0.3387], ["Ga", 0.8333, 0.1667, 0.3387], ["N", 0.1667, 0.6667, 0.3264], ["N", 0.3333, 1.0, 0.3264], ["N", 0.1667, 0.1667, 0.3264], ["N", 0.3333, 0.5, 0.3264], ["N", 0.5, 0.8333, 0.3264], ["N", 0.5, 0.3333, 0.3264], ["N", 0.6667, 0.6667, 0.3264], ["N", 0.8333, 1.0, 0.3264], ["N", 0.6667, 0.1667, 0.3264], ["N", 0.8333, 0.5, 0.3264], ["N", 0.0, 0.8333, 0.3264], ["N", 1.0, 0.3333, 0.3264], ["H", 0.3333, 1.0, 0.3068], ["H", 0.1667, 0.1667, 0.3068], ["H", 0.3333, 0.5, 0.3068], ["H", 0.5, 0.8333, 0.3068], ["H", 0.6667, 0.6667, 0.3068], ["H", 0.6667, 0.1667, 0.3068], ["H", 0.8333, 0.5, 0.3068], ["H", 0.0, 0.8333, 0.3068], ["H", 1.0, 0.3333, 0.3068], ["Ga", 0.9937, 0.4945, 0.0008], ["Ga", 0.1654, 0.8337, 0.9989], ["Ga", 0.007, 0.0022, 0.9996], ["Ga", 0.1604, 0.3299, 0.9993], ["Ga", 0.3304, 0.6651, 0.0007], ["Ga", 0.3339, 0.1747, 0.9994], ["Ga", 0.5013, 0.502, 0.0013], ["Ga", 0.6645, 0.8333, 0.0009], ["Ga", 0.4991, 0.9984, 0.9991], ["Ga", 0.6644, 0.3342, 0.9992], ["Ga", 0.8348, 0.6739, 0.9997], ["Ga", 0.8362, 0.1655, 0.0002], ["N", 0.161, 0.6646, 0.0118], ["N", 0.3337, 0.0034, 0.0106], ["N", 0.1675, 0.1693, 0.0129], ["N", 0.3301, 0.4977, 0.0116], ["N", 0.4978, 0.8333, 0.0127], ["N", 0.5011, 0.335, 0.0132], ["N", 0.6684, 0.6705, 0.0127], ["N", 0.8363, 0.9986, 0.0119], ["N", 0.6668, 0.1662, 0.0108], ["N", 0.8296, 0.5031, 0.0115], ["N", 0.0036, 0.8352, 0.0127], ["N", 0.9976, 0.3314, 0.0134], ["Ga", 0.1654, 0.6666, 0.0495], ["Ga", 0.3333, 0.0008, 0.0489], ["Ga", 0.1669, 0.1672, 0.0497], ["Ga", 0.3322, 0.499, 0.0494], ["Ga", 0.4997, 0.8336, 0.0499], ["Ga", 0.4999, 0.3331, 0.0499], ["Ga", 0.6674, 0.6674, 0.0499], ["Ga", 0.8345, 0.9999, 0.0495], ["Ga", 0.6666, 0.1666, 0.0491], ["Ga", 0.8324, 0.5006, 0.0493], ["Ga", 0.0008, 0.8338, 0.0497], ["Ga", 0.0001, 0.3329, 0.0501], ["N", 0.0, 0.5, 0.062], ["N", 0.1667, 0.8333, 0.062], ["N", 0.0, 0.0, 0.062], ["N", 0.1667, 0.3333, 0.062], ["N", 0.3333, 0.6667, 0.062], ["N", 0.3333, 0.1667, 0.062], ["N", 0.5, 0.5, 0.062], ["N", 0.6667, 0.8333, 0.062], ["N", 0.5, 0.0, 0.062], ["N", 0.6667, 0.3333, 0.062], ["N", 0.8333, 0.6667, 0.062], ["N", 0.8333, 0.1667, 0.062], ["Ga", 0.0, 0.5, 0.0996], ["Ga", 0.1667, 0.8333, 0.0996], ["Ga", 0.0, 0.0, 0.0996], ["Ga", 0.1667, 0.3333, 0.0996], ["Ga", 0.3333, 0.6667, 0.0996], ["Ga", 0.3333, 0.1667, 0.0996], ["Ga", 0.5, 0.5, 0.0996], ["Ga", 0.6667, 0.8333, 0.0996], ["Ga", 0.5, 0.0, 0.0996], ["Ga", 0.6667, 0.3333, 0.0996], ["Ga", 0.8333, 0.6667, 0.0996], ["Ga", 0.8333, 0.1667, 0.0996], ["N", 0.1667, 0.6667, 0.1118], ["N", 0.3333, 1.0, 0.1118], ["N", 0.1667, 0.1667, 0.1118], ["N", 0.3333, 0.5, 0.1118], ["N", 0.5, 0.8333, 0.1118], ["N", 0.5, 0.3333, 0.1118], ["N", 0.6667, 0.6667, 0.1118], ["N", 0.8333, 1.0, 0.1118], ["N", 0.6667, 0.1667, 0.1118], ["N", 0.8333, 0.5, 0.1118], ["N", 0.0, 0.8333, 0.1118], ["N", 1.0, 0.3333, 0.1118], ["Ga", 0.1667, 0.6667, 0.1493], ["Ga", 0.3333, 1.0, 0.1493], ["Ga", 0.1667, 0.1667, 0.1493], ["Ga", 0.3333, 0.5, 0.1493], ["Ga", 0.5, 0.8333, 0.1493], ["Ga", 0.5, 0.3333, 0.1493], ["Ga", 0.6667, 0.6667, 0.1493], ["Ga", 0.8333, 1.0, 0.1493], ["Ga", 0.6667, 0.1667, 0.1493], ["Ga", 0.8333, 0.5, 0.1493], ["Ga", 0.0, 0.8333, 0.1493], ["Ga", 1.0, 0.3333, 0.1493], ["N", 0.0, 0.5, 0.1616], ["N", 0.1667, 0.8333, 0.1616], ["N", 0.0, 0.0, 0.1616], ["N", 0.1667, 0.3333, 0.1616], ["N", 0.3333, 0.6667, 0.1616], ["N", 0.3333, 0.1667, 0.1616], ["N", 0.5, 0.5, 0.1616], ["N", 0.6667, 0.8333, 0.1616], ["N", 0.5, 0.0, 0.1616], ["N", 0.6667, 0.3333, 0.1616], ["N", 0.8333, 0.6667, 0.1616], ["N", 0.8333, 0.1667, 0.1616], ["Ga", 0.0, 0.5, 0.1991], ["Ga", 0.1667, 0.8333, 0.1991], ["Ga", 0.0, 0.0, 0.1991], ["Ga", 0.1667, 0.3333, 0.1991], ["Ga", 0.3333, 0.6667, 0.1991], ["Ga", 0.3333, 0.1667, 0.1991], ["Ga", 0.5, 0.5, 0.1991], ["Ga", 0.6667, 0.8333, 0.1991], ["Ga", 0.5, 0.0, 0.1991], ["Ga", 0.6667, 0.3333, 0.1991], ["Ga", 0.8333, 0.6667, 0.1991], ["Ga", 0.8333, 0.1667, 0.1991], ["N", 0.1667, 0.6667, 0.2114], ["N", 0.3333, 1.0, 0.2114], ["N", 0.1667, 0.1667, 0.2114], ["N", 0.3333, 0.5, 0.2114], ["N", 0.5, 0.8333, 0.2114], ["N", 0.5, 0.3333, 0.2114], ["N", 0.6667, 0.6667, 0.2114], ["N", 0.8333, 1.0, 0.2114], ["N", 0.6667, 0.1667, 0.2114], ["N", 0.8333, 0.5, 0.2114], ["N", 0.0, 0.8333, 0.2114], ["N", 1.0, 0.3333, 0.2114], ["H", 0.3333, 1.0, 0.2309], ["H", 0.1667, 0.1667, 0.2309], ["H", 0.3333, 0.5, 0.2309], ["H", 0.5, 0.8333, 0.2309], ["H", 0.6667, 0.6667, 0.2309], ["H", 0.6667, 0.1667, 0.2309], ["H", 0.8333, 0.5, 0.2309], ["H", 0.0, 0.8333, 0.2309], ["H", 1.0, 0.3333, 0.2309], ["O", 0.1535, 0.0036, 0.9232], ["O", 0.932, 0.044, 0.8798], ["O", 0.6798, 0.347, 0.5717], ["Nb", 0.1402, 0.1136, 0.5943], ["Hf", 0.9222, 0.3204, 0.8363], ["Nb", 0.2788, 0.5262, 0.9184], ["O", 0.8337, 0.1399, 0.9644], ["O", 0.9831, 0.8302, 0.8413], ["Nb", 0.0762, 0.1544, 0.7454], ["O", 0.8917, 0.9878, 0.8235], ["O", 0.0827, 0.2555, 0.8436], ["O", 0.2105, 0.1889, 0.8914], ["Nb", 0.7966, 0.8722, 0.8889], ["Nb", 0.8064, 0.7922, 0.824], ["O", 0.6579, 0.8906, 0.9065], ["O", 0.5531, 0.648, 0.6122], ["O", 0.7408, 0.9342, 0.6159], ["Nb", 0.6117, 0.5278, 0.7378], ["O", 0.1573, 0.7776, 0.8231], ["O", 0.7342, 0.7923, 0.7916], ["O", 0.5619, 0.2897, 0.8199], ["O", 0.6725, 0.5047, 0.9211], ["O", 0.9502, 0.2493, 0.8035], ["O", 0.9584, 0.0233, 0.7763], ["Nb", 0.0939, 0.2494, 0.8802], ["O", 0.3436, 0.4071, 0.9309], ["O", 0.3176, 0.677, 0.9661], ["Nb", 0.993, 0.8397, 0.9397], ["Nb", 0.653, 0.0188, 0.5949], ["Nb", 0.9859, 0.6323, 0.8353], ["O", 0.9744, 0.4411, 0.572], ["O", 0.2146, 0.3453, 0.5738], ["O", 0.7028, 0.182, 0.6139], ["O", 0.4275, 0.2281, 0.919], ["O", 0.9329, 0.4188, 0.9684], ["O", 0.6573, 0.8494, 0.9655], ["Nb", 0.7363, 0.2381, 0.8891], ["Nb", 0.3695, 0.4912, 0.5925], ["Nb", 0.9898, 0.7349, 0.6045], ["O", 0.0973, 0.197, 0.623], ["O", 0.8473, 0.7179, 0.5754], ["O", 0.3406, 0.2311, 0.9656], ["Nb", 0.7368, 0.9777, 0.94], ["O", 0.265, 0.5473, 0.6187], ["Hf", 0.18, 0.1909, 0.941], ["O", 0.2096, 0.155, 0.7243], ["O", 0.8672, 0.659, 0.8076], ["O", 0.1291, 0.7165, 0.6232], ["O", 0.9255, 0.6158, 0.8706], ["O", 0.0663, 0.5201, 0.841], ["O", 0.6712, 0.855, 0.5714], ["O", 0.3778, 0.7194, 0.9188], ["O", 0.3672, 0.1543, 0.8606], ["O", 0.6813, 0.7194, 0.739], ["O", 0.5133, 0.5239, 0.5699], ["O", 0.1708, 0.2433, 0.7779], ["O", 0.7223, 0.5027, 0.7189], ["Nb", 0.1978, 0.9523, 0.8398], ["O", 0.5367, 0.5205, 0.967], ["O", 0.1715, 0.0818, 0.8214], ["O", 0.8537, 0.7533, 0.6233], ["O", 0.5182, 0.0013, 0.5714], ["O", 0.483, 0.9674, 0.963], ["O", 0.061, 0.0109, 0.9657], ["O", 0.6279, 0.4681, 0.7723], ["Nb", 0.8483, 0.5632, 0.9039], ["O", 0.6604, 0.9621, 0.761], ["O", 0.1741, 0.8321, 0.9624], ["Nb", 0.8145, 0.3551, 0.5926], ["O", 0.6271, 0.3256, 0.9643], ["O", 0.4407, 0.8546, 0.6126], ["O", 0.5347, 0.1073, 0.8837], ["O", 0.0443, 0.2418, 0.9193], ["Nb", 0.2735, 0.7137, 0.6036], ["O", 0.8591, 0.7587, 0.9062], ["O", 0.6284, 0.574, 0.8257], ["O", 0.8836, 0.9538, 0.9313], ["O", 0.117, 0.4969, 0.9325], ["O", 0.9968, 0.0439, 0.5711], ["Nb", 0.325, 0.0741, 0.8978], ["O", 0.3964, 0.9896, 0.8291], ["O", 0.1034, 0.9419, 0.6072], ["O", 0.1417, 0.7626, 0.5759], ["O", 0.8672, 0.4033, 0.9162], ["O", 0.227, 0.4417, 0.6787], ["O", 0.761, 0.1565, 0.9218], ["O", 0.2948, 0.1498, 0.5739], ["O", 0.2663, 0.2415, 0.6725], ["Nb", 0.5286, 0.3867, 0.9447], ["O", 0.3728, 0.3766, 0.6186], ["O", 0.8709, 0.7307, 0.9654], ["O", 0.9215, 0.2855, 0.8762], ["O", 0.7196, 0.7849, 0.8581], ["O", 0.8032, 0.1587, 0.5733], ["Nb", 0.7693, 0.8956, 0.7586], ["O", 0.1098, 0.2932, 0.9652], ["Nb", 0.5194, 0.15, 0.8448], ["Nb", 0.7226, 0.7713, 0.6008], ["Nb", 0.6824, 0.4746, 0.8069], ["O", 0.7111, 0.384, 0.8811], ["O", 0.8717, 0.5226, 0.6095], ["Nb", 0.047, 0.1488, 0.8065], ["O", 0.1854, 0.9186, 0.8746], ["O", 0.3301, 0.644, 0.5729], ["O", 0.0044, 0.6805, 0.9255], ["O", 0.7129, 0.186, 0.8491], ["O", 0.2216, 0.4499, 0.8856], ["O", 0.4329, 0.4459, 0.7192], ["O", 0.3413, 0.9358, 0.9162], ["Hf", 0.2334, 0.3462, 0.6458], ["Nb", 0.2595, 0.3355, 0.7036], ["O", 0.111, 0.3158, 0.7261], ["Nb", 0.3313, 0.8262, 0.9457], ["Nb", 0.944, 0.3187, 0.9413], ["O", 0.8341, 0.439, 0.8219], ["O", 0.9044, 0.017, 0.7314]]}, "definitions": "The barrier for holes is the channel's valence edge less the insulator's, and that for electrons is the insulator's conduction edge less the channel's. By our own rule, the glass's valence edge passes over one filled level for every 20 anions, which in oxides usually puts it 0.2 to 0.7 eV under the highest, and with nitrogen can put it further. Its conduction edge passes over up to as many empty levels that are spread over fewer than ten atoms.", "run_times": ["r²SCAN and HSE06 on the channel's crystal (4 atoms): 11 s on 16 vCPUs (Intel Xeon).", "melt, quench and vibrations of the glass with PET-MAD, 6 runs (100 atoms): 1,700 to 2,120 s each on 4 vCPUs (AMD EPYC).", "r²SCAN relaxation of the glass in the DFT code, 6 runs (100 atoms): 446 to 1,122 s each on 16 vCPUs (AMD EPYC, Intel Xeon).", "levels of the glass in the DFT code, once with HSE06 and twice with dielectric-dependent PBE0, 6 runs (100 atoms): 338 to 763 s each on 16 vCPUs (AMD EPYC, Intel Xeon).", "melt and quench of the insulator on the channel with PET-MAD, 10 runs (284 atoms): 696 to 1,613 s each on 16 vCPUs (AMD EPYC, Intel Xeon).", "r²SCAN relaxation of the stack in the DFT code, 10 runs (374 atoms): 501 to 813 s each on 16 vCPUs (AMD EPYC, Intel Xeon)."]}